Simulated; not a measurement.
{"series": "Ions by the loss of PMe3 from Ga(PMe3)X3, in the gas", "what_changes": "the ligand X", "about": "These values are gathered from the members' own records, and the series may have further members that aren't given here. A pair of members is compared in the methods that have both. The methods disagree on it if two put it in opposite orders, each by more than any stated margin, and it's otherwise too close to tell if one is within that margin. Signs are counted likewise. A percentage is null where the mean size is within the margin. Agreement between methods doesn't show that they're right.", "quantities": [{"quantity": "the threshold at 0 K of dissociative ionisation, in eV", "methods_and_checks": ["A threshold is the least energy that an electron has to bring for the parts at rest, with no barrier or resonance calculated, and a negative one means that the step gives out energy. Single points in PySCF, in a triple-zeta basis with diffuse functions (quadruple zeta for CCSD(T)), on ωB97X-D3(BJ) structures, with a shared spin–orbit shift and, unless the value is vertical, zero-point energy. A member may never have been made. Each ion has the lowest form that any start reached. Other isomers weren't searched for, and may lie lower. The check that follows covers only the members that are marked as within it. On 16 measured thresholds of dissociative ionisation (of halomethanes, three hydrides and three carbonyls), ωB97M-V is off by a mean of 0.25 eV (2.1%), which passes the limit of 3% that was set beforehand, as do its trends."], "members": [{"member": "e⁻ + GaH3(PMe3) → GaH3⁺ (as loosely held pieces) + PMe3 + 2 e⁻ (X = H)", "note": "GaH3⁺ has 1 stretched or broken Ga–H bond (2.17 Å). Without the long bond, its pieces are GaH2 (Hirshfeld charge +0.82) and H (Hirshfeld charge +0.18). So this value isn't comparable with an intact ion's.", "ωB97M-V": 11.2, "PBE0-D3(BJ)": 11.2, "r²SCAN-D4": 11.29, "B2GP-PLYP-D3(BJ)": 11.2, "CCSD(T)": 11.29}, {"member": "e⁻ + GaMe3(PMe3) → GaMe3⁺ + PMe3 + 2 e⁻ (X = Me)", "ωB97M-V": 9.29, "PBE0-D3(BJ)": 9.27, "r²SCAN-D4": 9.17, "B2GP-PLYP-D3(BJ)": 9.35}, {"member": "e⁻ + GaF3(PMe3) → GaF3⁺ + PMe3 + 2 e⁻ (X = F)", "ωB97M-V": 15.47, "PBE0-D3(BJ)": 15.42, "r²SCAN-D4": 15.25, "B2GP-PLYP-D3(BJ)": 15.81}, {"member": "e⁻ + GaBr3(PMe3) → GaBr3⁺ + PMe3 + 2 e⁻ (X = Br)", "ωB97M-V": 11.88, "PBE0-D3(BJ)": 11.85, "r²SCAN-D4": 11.79, "B2GP-PLYP-D3(BJ)": 12.0}], "agreement": {"margin": 0.05, "all methods": {"on_each_member's_sign": {"agree": 4, "disagree": 0}, "on_each_pair's_order": {"agree": 6, "disagree": 0}}, "PBE0-D3(BJ) against ωB97M-V": {"on_each_member's_sign": {"agree": 4, "disagree": 0}, "on_each_pair's_order": {"agree": 6, "disagree": 0}, "mean_difference": -0.025, "mean_absolute_difference_as_percent_of_the_mean_size": 0.2, "mean_absolute_difference_in_changes_between_members_as_percent_of_their_mean_size": 0.8}, "r²SCAN-D4 against ωB97M-V": {"on_each_member's_sign": {"agree": 4, "disagree": 0}, "on_each_pair's_order": {"agree": 6, "disagree": 0}, "mean_difference": -0.085, "mean_absolute_difference_as_percent_of_the_mean_size": 1.1, "mean_absolute_difference_in_changes_between_members_as_percent_of_their_mean_size": 5.0}, "B2GP-PLYP-D3(BJ) against ωB97M-V": {"on_each_member's_sign": {"agree": 4, "disagree": 0}, "on_each_pair's_order": {"agree": 6, "disagree": 0}, "mean_difference": 0.13, "mean_absolute_difference_as_percent_of_the_mean_size": 1.1, "mean_absolute_difference_in_changes_between_members_as_percent_of_their_mean_size": 5.6}}}, {"quantity": "the threshold at 0 K of dissociative attachment, with the electron on what remains, in eV", "methods_and_checks": ["A threshold is the least energy that an electron has to bring for the parts at rest, with no barrier or resonance calculated, and a negative one means that the step gives out energy. Single points in PySCF, in a triple-zeta basis with diffuse functions (quadruple zeta for CCSD(T)), on ωB97X-D3(BJ) structures, with a shared spin–orbit shift and, unless the value is vertical, zero-point energy. A member may never have been made. Each ion has the lowest form that any start reached. Other isomers weren't searched for, and may lie lower. Thresholds of attachment aren't checked against measurements."], "members": [{"member": "e⁻ + GaH3(PMe3) → GaH3⁻ + PMe3 (X = H)", "ωB97M-V": 0.71, "PBE0-D3(BJ)": 0.75, "r²SCAN-D4": 0.69, "B2GP-PLYP-D3(BJ)": 0.85, "CCSD(T)": 0.71}, {"member": "e⁻ + GaMe3(PMe3) → GaMe3⁻ + PMe3 (X = Me)", "ωB97M-V": 0.91, "PBE0-D3(BJ)": 0.95, "r²SCAN-D4": 0.86, "B2GP-PLYP-D3(BJ)": 1.02}, {"member": "e⁻ + GaF3(PMe3) → GaF3⁻ + PMe3 (X = F)", "ωB97M-V": -0.21, "PBE0-D3(BJ)": -0.11, "r²SCAN-D4": -0.16, "B2GP-PLYP-D3(BJ)": -0.05}, {"member": "e⁻ + GaBr3(PMe3) → GaBr3⁻ + PMe3 (X = Br)", "ωB97M-V": -0.54, "PBE0-D3(BJ)": -0.42, "r²SCAN-D4": -0.54, "B2GP-PLYP-D3(BJ)": -0.32}], "agreement": {"margin": 0.05, "all methods": {"on_each_member's_sign": {"agree": 3, "disagree": 0, "too_close_to_tell": 1}, "on_each_pair's_order": {"agree": 6, "disagree": 0}}, "PBE0-D3(BJ) against ωB97M-V": {"on_each_member's_sign": {"agree": 4, "disagree": 0}, "on_each_pair's_order": {"agree": 6, "disagree": 0}, "mean_difference": 0.075, "mean_absolute_difference_as_percent_of_the_mean_size": 12.7, "mean_absolute_difference_in_changes_between_members_as_percent_of_their_mean_size": 5.7}, "r²SCAN-D4 against ωB97M-V": {"on_each_member's_sign": {"agree": 4, "disagree": 0}, "on_each_pair's_order": {"agree": 6, "disagree": 0}, "mean_difference": -0.005, "mean_absolute_difference_as_percent_of_the_mean_size": 5.1, "mean_absolute_difference_in_changes_between_members_as_percent_of_their_mean_size": 6.1}, "B2GP-PLYP-D3(BJ) against ωB97M-V": {"on_each_member's_sign": {"agree": 3, "disagree": 0, "too_close_to_tell": 1}, "on_each_pair's_order": {"agree": 6, "disagree": 0}, "mean_difference": 0.158, "mean_absolute_difference_as_percent_of_the_mean_size": 26.6, "mean_absolute_difference_in_changes_between_members_as_percent_of_their_mean_size": 6.6}}}]}